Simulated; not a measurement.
{"formula": "AuI7", "space_group": "P-1", "property": "refractive index and optical absorption", "method": {"name": "r²SCAN+rVV10 by independent particles, moved to HSE06's gap, without excitons, local fields, phonons or spin–orbit coupling", "program": "dft", "known_error": "In our tests on 54 crystals with direct gaps over 1.2 eV, it missed the refractive index measured below the gap by 3% on average, while Abbe numbers were about a quarter too high, and absorption near the edge was often only half the measured."}, "notes": ["Local fields would lower the index and the absorption most for light polarised perpendicular to its chains. If p, d or f levels of Au and I form a band edge, spin–orbit coupling mixes them, which can brighten a weak or forbidden transition, though not one that parity forbids, and can shrink the spread between polarisations.", "Coordinates of k are in the reciprocal axes of the conventional cell."], "caution": "Some of these results are doubtful; see the notes after them.", "structure": {"cell": {"a": 6.098, "b": 6.225, "c": 8.728, "alpha": 96.63, "beta": 90.51, "gamma": 99.84}, "sites": [["Au", "1a", 0, 0, 0], ["I", "1e", 0.5, 0.5, 0], ["I", "2i", 0.1798, 0.8705, 0.7395], ["I", "2i", 0.1846, 0.7436, 0.1694], ["I", "2i", 0.2985, 0.378, 0.4406]], "relaxed_in": "r²SCAN+rVV10", "starting_structure": "a guess, made by putting other elements into another crystal's structure, and relaxing or resizing it with learned potentials"}, "values": {"refractive_index_at_long_wavelengths": 3.14, "electronic_permittivity": 10.1, "refractive_index_at_589_nm": 2.86, "refractive_index_at_589_nm_by_polarisation": {"at 41° from b": 1.53, "at 51° from a": 3.29, "at 42° from a": 3.74}, "birefringence_at_long_wavelengths": 1.204, "birefringence_at_589_nm": 2.216, "abbe_number": null, "onset_of_direct_absorption_at_1_per_μm_eV": 1.1, "onset_above_band_gap_eV": 0.15, "onset_of_direct_absorption_at_10_per_μm_eV": 1.33, "direct_absorption_at_589_nm_per_μm": 17, "efficiency_of_an_ideal_solar_cell_0.5_μm_thick_by_direct_absorption_percent": 26.5}, "ground_state": {"method": "r²SCAN+rVV10", "program": "dft", "energy_above_hull_meV_per_atom": null, "magnetic_order": "none"}, "notes_on_the_results": {"notes": ["Every transition is moved up by 0.44 eV, which makes the least direct gap 1.09 eV, as in HSE06. The band gap in HSE06 is 0.94 eV, and without phonons nothing is absorbed between the two.", "The transition across r²SCAN+rVV10's least direct gap, at a point near k = (−0.32, 0.32, 0.23), is weak: its Kane energy 2|p|²/m is 0.54 eV, as a mean over polarisations. The first transition at that point whose mean Kane energy is 1 eV or more lies 1.70 eV higher.", "Some polarisation reaches 1 per μm at 1.09 eV, and at 1.33 eV all of them do, a spread of 0.23 eV. The first polarisation lies at 45° from b and the last at 37° from a, 88° apart.", "Up to 8 eV, the mean ε₂, smoothed by 0.1 eV, has peaks of 9.1 at 1.5 eV, 18 at 3.0 eV, 2.6 at 6.1 eV and 4.8 at 7.7 eV.", "Light of 589 nm lies above the direct gap, so the index there is the real part of a complex one, which we haven't tested and which can change fast with the wavelength. The mean index rises by 0.7923 from 656 to 486 nm, for an Abbe number of 2.3, which doesn't count, since the crystal absorbs at or near those wavelengths.", "The mean indices, the absorption, its onsets and the efficiency are from n and k averaged over the three principal polarisations, whose permittivities are the eigenvalues of the complex tensor. The electronic permittivity is the mean of those eigenvalues in the static limit, and so needn't be the mean index squared. At 589 nm the three polarisations have indices of 1.57, 3.29 and 3.71, and coefficients 4πk/λ of 38, 2.5 and 11 per μm. The principal polarisations aren't all linear here, so their indices differ from those of linear ones, which give the birefringence. The onsets that are given for single polarisations are for linear ones, which needn't be these. Where the polarisations differ much, a real film or powder can be far from their mean, depending on its grains' size and orientation. Strong transitions at lower photon energies push at least one polarisation's ε₁ near or below zero there. Local fields and those transitions' lifetimes would move and weaken that resonance, so the values at this wavelength are only rough.", "Sunlight (AM1.5G) offers 51.3 mA/cm² above the band gap of 0.94 eV, of which a film 500 nm thick on a mirror, with no reflection at its front, absorbs 44.1 by direct transitions. With only the radiative loss of a perfect absorber with that gap, a film's efficiency would be 26.5%.", "Spin–orbit coupling, which is left out, narrows the least direct gap by 0.09 eV, and may move the onsets by as much.", "The onsets share the error of HSE06's gap. In our one test on a compound with trivalent Cu, Ag or Au, the mixed-valent AgO, HSE06's gap was a few tenths of an eV narrower than the measured one. But that measurement is probably of its wider, direct gap, so the test may show no error. HSE06 often overstates other metals' gaps between d levels.", "The remaining notes are on the crystal's structure and ground state.", "The crystal's relaxation moved far from the starting structure.", "The crystal's relaxation began in space group P1 with 8 atoms in the primitive cell, and ended within 0.03 Å of the higher symmetry of space group P-1.", "In our tests on compounds of Rh, Ir, Pd, Pt or Au with oxygen or a halogen, so narrow a gap in r²SCAN+rVV10 was typically 45 to 65% narrower than HSE06's, which may itself be too wide."]}, "run_times": {"this_property": ["HSE06 single point with band energies (8 atoms, 60 k-points, bands at 9 k-points): 56 s on 32 vCPUs (Intel Xeon).", "r²SCAN+rVV10 single point with independent-particle optics (8 atoms, 112 k-points, 124 bands, k·p interpolation between the k-points): 41 s on 16 vCPUs (AMD EPYC).", "r²SCAN+rVV10 single point with independent-particle optics (8 atoms, 112 k-points, 1 k-point for the optics, 15 empty bands): 27 s on 16 vCPUs (AMD EPYC).", "Together these used 48 vCPU-minutes."]}}